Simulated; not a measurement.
{"formula": "ZnCr2O4", "space_group": "Fd-3m", "property": "the optical frequencies, with the atoms that move in each", "method": {"name": "lattice dynamics at Γ, starting from the crystal as relaxed in HSE06", "program": "our DFT code", "run_in": "HSE06", "as_run": ["Our DFT code calculated the vibrations at Γ by perturbation theory in HSE06, for the relaxed crystal, in its magnetic order and averaged over that order's domains. The force constants come from a coarser k-mesh than usual, on which soft polar vibrations come out too soft."], "in_general": "The harmonic frequencies at the zone centre of the primitive cell are calculated in the ground state's own method and magnetic order, for a metal or an insulator. They leave out the longitudinal shift, anharmonicity and the rest of the zone, so they can't show that a crystal is stable. Against 15 or more crystals' measurements, r²SCAN's and HSE06's highest frequency was typically 2 or 3% off, more if soft. Our DFT code gives the force constants, or VASP the forces on displaced atoms, from which our own scripts take them. The scripts impose the crystal's symmetry and the acoustic sum rule, and find the modes."}, "notes": ["Our DFT code calculated the vibrations at Γ by perturbation theory in HSE06, for the relaxed crystal, in its magnetic order and averaged over that order's domains. The force constants come from a coarser k-mesh than usual, on which soft polar vibrations come out too soft."], "structure": {"origin_choice": 2, "cell": {"a": 8.321}, "sites": [["Zn", "8a", 0.125, 0.125, 0.125], ["Cr", "16d", 0.5, 0.5, 0.5], ["O", "32e", 0.2618, 0.2618, 0.2618]], "relaxed_in": "HSE06", "starting_structure": "a measured one from the Crystallography Open Database"}, "values": {"lowest_optical_vibration_at_Γ_in_cm⁻¹": 186, "highest_vibration_at_Γ_without_the_longitudinal_shift_in_cm⁻¹": 699}, "notes_on_the_results": {"notes": ["Optical vibrations at Γ in cm⁻¹, each with the element that has the largest share of its kinetic energy: 186 (×3, 96% Zn), 188 (×3, 58% Zn), 214 (×3, 80% Cr), 315 (×2, 99% Cr), 370 (×3, 71% Cr), 438 (×3, 100% O), 459 (×2, 100% O), 464 (×3, 80% O), 468 (95% Cr), 489 (×3, 68% O), 499 (×2, 99% O), 511 (×3, 96% O), 610 (×3, 76% O), 615 (×3, 99% O), 659 (95% O), 699 (100% O). In a polar crystal these are the transverse frequencies.", "Each element's frequency in cm⁻¹, if one of its atoms moved in every primitive cell, all in step, with the other atoms held, as a root mean square over sites and directions: Zn 207, Cr 352 and O 510. The root mean square of all the frequencies at Γ, with the three acoustic ones as zero, is 436 cm⁻¹."]}, "run_times": {"this_calculation": ["Our DFT code, HSE06 DFPT Γ-point phonons with their ground state (28 atoms, 18 k-points, spin-polarised): 40 min on 32 vCPUs (AMD EPYC)."]}}